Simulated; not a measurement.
{"formula": "C6H14N8O4", "space_group": "P2_1/c", "property": "Bader charges", "method": {"name": "r²SCAN+rVV10, with Bader's analysis of the density", "program": "our DFT code", "known_error": "In our tests on over 100 crystals, our DFT code's and VASP's mean charges of an element differed by 0.01 e in the median, and by about 0.3 e at most, in perchlorates, where our DFT code's match a calculation with all the electrons."}, "notes": ["Sites are numbered by element in the order of the structure's list, and are given only where an element's atoms differ by 0.05 e or more.", "A Bader charge is not an oxidation state: in a salt it's usually smaller, and in an alloy it also counts how the atoms share the space.", "Our own script averages the atoms' charges, and gives any maximum of the density on a bond between two like atoms of a non-metal or metalloid to those atoms.", "The remaining notes are on the crystal's structure and ground state.", "In a crystal of molecules, the gap in r²SCAN+rVV10 was typically 35 to 45% narrower than by G₀W₀ in our tests."], "caution": "The crystal's structure or ground state is in some doubt; see the notes after the results.", "values": {"mean_charges_e": {"C": 1.19, "H": 0.48, "O": -1.27, "N": -1.1}, "charges_of_unlike_sites_e": {"C1": 0.88, "C2": 0.85, "C3": 1.83, "H1": 0.51, "H2": 0.52, "H3": 0.52, "H4": 0.51, "H5": 0.42, "H6": 0.48, "H7": 0.4, "N1": -1.37, "N2": -1.35, "N3": -0.94, "N4": -0.72}, "mean_basin_volumes_Å3": {"C": 6.3, "H": 2.9, "O": 17.8, "N": 14.9}}, "structure": {"cell": {"a": 3.693, "b": 11.872, "c": 12.836, "beta": 107.19}, "sites": [["C", "4e", 0.042, 0.0769, 0.4665], ["C", "4e", 0.0561, 0.5417, 0.9356], ["C", "4e", 0.2642, 0.1158, 0.1556], ["H", "4e", 0.0233, 0.2651, 0.1758], ["H", "4e", 0.1327, 0.1745, 0.2903], ["H", "4e", 0.2106, 0.2158, 0.0205], ["H", "4e", 0.3035, 0.5093, 0.7693], ["H", "4e", 0.264, 0.1031, 0.8043], ["H", "4e", 0.3779, 0.0793, 0.0144], ["H", "4e", 0.3012, 0.6287, 0.6202], ["O", "4e", 0.0944, 0.1694, 0.4265], ["O", "4e", 0.1271, 0.9077, 0.358], ["N", "4e", 0.1427, 0.1921, 0.2129], ["N", "4e", 0.2694, 0.1372, 0.0547], ["N", "4e", 0.3839, 0.4838, 0.7026], ["N", "4e", 0.5034, 0.5675, 0.6427]], "relaxed_in": "r²SCAN+rVV10", "starting_structure": "a measured one from the Crystallography Open Database"}, "ground_state": {"method": "r²SCAN+rVV10", "program": "our DFT code", "energy_above_hull_meV_per_atom": 181, "magnetic_order": "none"}, "notes_on_the_results": {"notes": ["The remaining notes are on the crystal's structure and ground state.", "Its volume ends 7% smaller and its cell's a ends 10% shorter than in the measured structure from which it began. The calculation leaves out thermal and zero-point expansion."]}, "run_times": {"this_property": ["Our DFT code, r²SCAN+rVV10 single point with Bader charges (64 atoms, 90 k-points): 38 s on 16 vCPUs (Intel Xeon)."]}}